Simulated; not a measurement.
{"formula": "Mg2ZnGa", "space_group": "P2_1/m", "property": "optical response and colour of a metal", "method": {"name": "r²SCAN", "program": "dft", "known_error": "In our tests on 21 metals, its reflectance near 633 nm missed the measured one by 4 percentage points in the median, but by 19 to 28 in copper, TiN and AuAl₂, and in an earlier test by 38 in VN."}, "notes": ["The spectrum is that of independent particles, without local fields or spin–orbit coupling. The free electrons' damping isn't calculated, but taken as 0.1 eV. The transitions between bands are smeared by 0.1 eV, and their lifetimes, which would smooth peaks and dips, are left out.", "A reflectance is a flat surface's at normal incidence, and the colour is that of its mirror reflection in daylight. They and ε are means over polarisations. The film is free-standing and has that mean ε, and the sunlight is AM1.5G. The sphere is far smaller than the wavelength, and a value for a range is a mean over photon energy.", "The lowest plasmon is taken as the first energy at which ε₁ rises through zero with an ε₂ under 2, or under 5 if that zero is sharp. The strongest peak of energy loss can lie far higher. Over 8 eV ε₁ often grazes zero, so the plasmon can be many eV wide, and another zero could have counted. Its energy hasn't been tested against measurement."], "values": {"unscreened_plasma_energy_of_free_electrons_eV": 7.0, "least_unscreened_plasma_energy_over_polarisations_eV": 4.89, "polarisation_of_plasmon_and_onset": "in the direction in which the crystal conducts best", "lowest_plasmon_eV": 12.68, "interband_onset_eV": null, "reflectance_percent": {"450 nm": 79, "550 nm": 72, "633 nm": 75, "650 nm": 74}, "permittivity_at_633_nm": {"ε1": -15, "ε2": 47}, "interband_ε2": {"0.5 eV": 42, "0.75 eV": 26, "1 eV": 16, "1.25 eV": 16, "1.5 eV": 25, "2 eV": 43, "3 eV": 12, "5 eV": 2.3}, "plasmonic_quality_−ε1/ε2_at_633_nm": 0.32, "colour_CIELAB": {"L*": 89, "a*": 2, "b*": -3, "C*": 4}, "sunlight_absorbed_by_an_opaque_piece_percent": 26, "daylight_through_a_10_nm_film_percent": 10, "width_of_hyperbolic_range_eV": 0.41, "absorption_of_a_small_sphere_in_water_um2_per_um3": {"400 to 700 nm": 7.3, "700 to 1350 nm": 3.3}, "mean_interband_ε2_from_800_to_2500_nm": 23}, "structure": {"cell": {"a": 5.384, "b": 4.256, "c": 6.759, "beta": 107.99}, "sites": [["Mg", "2e", 0.1786, 0.25, 0.4238], ["Mg", "2e", 0.1866, 0.25, 0.9189], ["Zn", "2e", 0.6378, 0.25, 0.2867], ["Ga", "2e", 0.6451, 0.25, 0.7844]], "relaxed_in": "r²SCAN", "starting_structure": "a calculated one from the Alexandria database"}, "ground_state": {"method": "r²SCAN", "program": "dft", "energy_above_hull_meV_per_atom": 28, "magnetic_order": "none"}, "notes_on_the_results": {"notes": ["The free electrons' plasma energy is 7.00 eV (8.6 along c, 7.0 along b and 4.9 perpendicular to the bc plane). The plasmon is given for light polarised in the direction in which the crystal conducts best. With the transitions between bands, the lowest plasmon lies at 12.68 eV, where that polarisation's ε₁ rises through zero and ε₂, with the free electrons' part, is 0.26.", "Up to 8 eV, the mean ε₂ of the transitions between bands has a local peak of 50 at 1.9 eV. For light polarised in the direction in which the crystal conducts best, the ε₂ of the transitions between bands is already over 1 at 0.3 eV, the lowest energy that is looked at, so no onset is given. A clear window, in which it stays under 1 just above the plasmon, is looked for only where the plasmon lies under 5 eV.", "At 633 nm, depending on the polarisation, the reflectance runs from 72 to 79%, a contrast of 7 points.", "Between 0.5 and 5 eV, a small sphere of it in water absorbs with its most prominent peak at 1.24 eV, where its cross-section for each volume is 3.8 μm² per μm³ and ε is −4.2 + 18i for the polarisation that absorbs most. By 5 eV that cross-section has risen further, to 86. The sphere's plasmon needs ε₁ near −3.5 and a small ε₂.", "From 1.18 eV to 1.59 eV the crystal is hyperbolic: ε₁ is negative for one polarisation and positive for another, and in both larger in size than ε₂. The loss matters least at 1.36 eV, where ε is −36 + 20i along c and 28 + 19i perpendicular to the bc plane. Its lower end is set by the positive ε₁, and just beyond it ε is 14 + 14i perpendicular to the bc plane. Its upper end is set by the positive ε₁, and just beyond it ε is 40 + 41i perpendicular to the bc plane."]}, "run_times": {"this_property": ["r²SCAN single point with independent-particle optics (8 atoms, 420 k-points, 44 empty bands, k·p interpolation between the k-points): 35 min on 4 vCPUs (AMD EPYC)."]}}